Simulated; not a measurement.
{"formula": "CaH2P2O7", "space_group": "C2/c", "property": "point defect", "of": {"defect": "O vacancy", "site": ["O", "8f", 0.0918, 0.24, 0.6049]}, "method": {"name": "DD-RSH-CAM supercell at one k-point, with the atoms held where r²SCAN left them after a search in PBEsol, and corrected for its size", "program": "VASP 6.6.1, with our DFT code for the band gap and the permittivities, and pydefect 0.10.1 for the correction", "known_error": "Seven anion vacancies' levels were 0.2 eV from measured ones on average."}, "notes": ["Only the nearest neighbours are listed, so longer bonds may be left out.", "In our tests on nine oxides of Zn, Cd or main-group metals, DD-RSH-CAM's gap was always wider than the measured one, by 0.7 eV on average. So this gap may be too wide, and levels may lie nearer one edge or both than is given.", "The remaining notes are on the crystal's structure and ground state.", "The gap in r²SCAN is typically 20 to 30% too narrow, by our tests."], "caution": "Some of these results are doubtful; see the notes after them.", "structure": {"cell": {"a": 7.355, "b": 8.094, "c": 9.81, "beta": 100.97}, "sites": [["Ca", "4a", 0, 0, 0], ["H", "8f", 0.2138, 0.293, 0.1509], ["P", "8f", 0.1643, 0.3849, 0.6907], ["O", "4e", 0, 0.5252, 0.25], ["O", "8f", 0.0918, 0.24, 0.6049], ["O", "8f", 0.1949, 0.1728, 0.174], ["O", "8f", 0.2433, 0.0206, 0.8755]], "relaxed_in": "r²SCAN", "starting_structure": "a calculated one from the Materials Project"}, "values": {"host_band_gap_eV": 10.69, "stable_charges": [2, 0], "further_charges_may_be_stable": true, "transition_levels": [{"charges": "+2/0", "above_valence_band_eV": 5.17, "below_conduction_band_eV": 5.52}]}, "ground_state": {"method": "r²SCAN", "program": "our DFT code", "energy_above_hull_meV_per_atom": 0, "magnetic_order": "none"}, "notes_on_the_results": {"notes": ["Charges from +2 to 0 were calculated, in a supercell of 96 atoms whose images lie 10.9 Å apart. There, at one mean-value k-point, away from Γ, VASP relaxed eight defect structures with PBEsol, and then, with r²SCAN, the best at each charge that the defect held. A relaxation stops, often at its first step in the second functional, once it is predicted to gain under 4 meV more in the first or 8 meV in the second, and that gain is counted. One that runs out of steps may have up to 50 meV left. The size correction (after Kumagai and Oba) uses a static permittivity of 5.0 to 7.0 by axis. Of two sites it is on the one that is lowest at a charge of +2, by 1.97 eV in PBEsol. Its other charges were started only there, and on another site its levels may differ. Of the four sites that O has, only three were calculated.", "VASP then ran DD-RSH-CAM on three of the defect's structures and on the perfect cell, with the atoms held. Those are the states that were stable in r²SCAN or might become so, and the hybrid hasn't tested any other charge. The valence-band top is the perfect cell's highest level, moved by r²SCAN's step from its k-point to the true top, and the gap of 10.7 eV is DD-RSH-CAM's by our DFT code. DD-RSH-CAM's share of exact exchange falls from 100% at short range to 42% at long range, which is the inverse of the crystal's electronic permittivity, and is half way between at 0.3 Å.", "As the Fermi level rises through the gap, the defect's charge seems to go from +2 to 0. (+2/0) lies 5.17 eV above the valence-band top and 5.52 eV below the conduction-band bottom. It takes more than one electron at once (negative U), and there the charge +1 lies 0.77 eV higher. No negative state was found to be stable in the gap.", "Counting from the valence-band top, the study from r²SCAN's energies, in HSE06's gap of 7.7 eV, has (+2/0) at 2.95 eV. That puts (+2/0) 4.75 eV below HSE06's conduction-band bottom.", "At a charge of +2, one P atom nearby moves 1.1 Å away from the site, and then has 4 O at 1.49 to 1.68 Å. At a charge of 0, its nearest P (at first 1.48 Å away) moves about 0.2 Å inwards.", "At a charge of +2, DD-RSH-CAM leaves a force of 2.0 eV/Å, net of any in the perfect cell, on an atom, so that state might gain up to some tenths of an eV by relaxing.", "It didn't settle on every site, so a lower one may have been missed. No run was made at a negative charge, since the search stops where PBEsol shows no level of the defect's own for more electrons, so such a state isn't ruled out.", "The study in r²SCAN has these doubts, which the hybrid hasn't tested. A separate search, for the crystal's neutral vacancies, which our DFT code relaxed from a learned potential's guesses, found this defect lower, with a formation energy at the valence-band top of 1.86 eV at a charge of 0, though perhaps on another site. So a stable charge or a level may be missing or wrong here."]}, "run_times": {"this_property": ["Our DFT code, r²SCAN DFPT permittivity and Born charges with their ground state (24 atoms, 30 k-points, further k-points of its own for the field's response): 14 s on 16 vCPUs (AMD EPYC).", "Our DFT code, RPA@r²SCAN dielectric matrix at one q-point with its ground state (24 atoms, 3 k-points, 1,196 empty bands, 150 eV screening cutoff): 40 s on 16 vCPUs (Intel Xeon).", "Our DFT code, DD-RSH-CAM single point (24 atoms, 18 k-points): 48 s on 16 vCPUs (Intel Xeon).", "Our DFT code, DD-RSH-CAM's screened stand-in single point with band energies (24 atoms, 18 k-points, bands at 1 k-point): 74 s on 16 vCPUs (Intel Xeon).", "Our DFT code, r²SCAN single point (24 atoms, 30 k-points): 14 s on 4 vCPUs (AMD EPYC).", "Our DFT code, HSE06 single point with band energies (24 atoms, 18 k-points, bands at 1 k-point): 42 s on 16 vCPUs (AMD EPYC).", "Our DFT code, r²SCAN single point with band energies (24 atoms, 75 k-points, bands at 4 k-points): 4 s on 16 vCPUs (AMD EPYC).", "Our DFT code, r²SCAN DFPT Γ-point phonons, permittivity and Born charges with their ground state (24 atoms, 30 k-points, further k-points of its own for the field's response): 35 s on 16 vCPUs (AMD EPYC).", "pydefect, finite-size charge corrections, 9 runs: 2 to 4 s each on 4 vCPUs, summing to 23 s.", "Its runs, timed or not, include those on the perfect crystal, and the semilocal search for the defect's structures."]}}